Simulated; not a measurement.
{"formula": "AgCuCdSiS4", "space_group": "I-4", "property": "point defect", "of": {"defect": "V on Cu's site"}, "method": {"name": "r²SCAN supercell at one k-point, searched from several starting structures in PBEsol, corrected for its size, and set against HSE06's band edges", "program": "VASP 6.6.1, with our DFT code for the band edges and the permittivity, and pydefect 0.10.1 for the correction", "known_error": "Twenty-nine levels of Ti to Cu, nearly all in tetrahedral semiconductors, were 0.2 eV from measured ones on average, but both in gaps of over 3.5 eV were 0.8 too high; formation energies were 0.5 eV off for Schottky and Frenkel pairs, nearly all in halides, and a like calculation of neutral oxygen vacancies was 0.8 eV off."}, "notes": ["Charges from +4 to −4 were calculated, in a supercell of 48 atoms whose images lie 10.3 Å apart. There, at one mean-value k-point, away from Γ, VASP relaxed 56 defect structures with PBEsol, and then, with r²SCAN, the best at each charge that the defect held. A relaxation stops, often at its first step in the second functional, once it is predicted to gain under 4 meV more in the first or 8 meV in the second, and that gain is counted. One that runs out of steps may have up to 50 meV left. The size correction (after Kumagai and Oba) uses a static permittivity of 8.5 to 9.9 by axis.", "Where V has a partly filled d or f shell, its levels are less sure, since r²SCAN misplaces such a shell.", "The remaining notes are on the crystal's structure and ground state.", "r²SCAN puts Cu's and Ag's filled d levels too high, so such a compound's gap is typically 0.6 to 1.1 eV too narrow, and can close."], "caution": "Some of these results are doubtful; see the notes after them.", "structure": {"cell": {"a": 5.555, "c": 10.663}, "sites": [["Ag", "2a", 0, 0, 0], ["Cu", "2b", 0, 0, 0.5], ["Cd", "2c", 0, 0.5, 0.25], ["Si", "2d", 0, 0.5, 0.75], ["S", "8g", 0.1992, 0.2644, 0.6291]], "relaxed_in": "r²SCAN", "starting_structure": "a calculated one from the Open Quantum Materials Database"}, "values": {"host_band_gap_eV": 2.12, "stable_charges": [2, 1, 0], "transition_levels": [{"charges": "+2/+1", "above_valence_band_eV": 0.65, "below_conduction_band_eV": 1.46}, {"charges": "+1/0", "above_valence_band_eV": 2.09, "below_conduction_band_eV": 0.03}], "formation_energy_with_fermi_level_at_valence_band_top_eV": {"+2": 0.15, "+1": 0.8, "0": 2.89, "-1": 5.38, "-2": 8.05}, "formation_energy_with_fermi_level_in_mid_gap_eV": 1.86, "growth_for_these_energies": {"favours_the_defect": "most", "chemical_potentials_from_elements_at_0_K_eV": {"V": -2.3, "Cu": -0.26}, "in_equilibrium_with": ["the phases into which the crystal would decompose, in its place", "elemental Ag", "solid Ag₂CdSiS₄ (structure by analogy)", "solid Cu₂CdSiS₄ from the Materials Project", "solid SiS₂ from the Materials Project", "solid Cd₂SiS₄ from Alexandria", "solid Cu₃VS₄ from the Materials Project"]}, "unpaired_electrons": {"+2": 2, "+1": 3, "0": 4}, "capture_of_a_carrier": {"charge_before": 2, "captures": "electron", "zero_phonon_line_eV": 1.46, "relaxation_energy_eV": 0.35, "mean_phonon_energy_meV": 36, "huang_rhys_factor": 9.5, "classical_barrier_to_nonradiative_capture_eV": 0.9, "emission_peak_if_radiative_eV": 1.12, "emission_width_at_300_K_eV": 0.34}}, "ground_state": {"method": "r²SCAN", "program": "our DFT code", "energy_above_hull_meV_per_atom": 11, "magnetic_order": "none"}, "notes_on_the_results": {"notes": ["Aligned by the mean electrostatic potential, HSE06's valence-band top lies 0.68 eV below r²SCAN's, and its conduction-band bottom 0.17 eV above r²SCAN's, whose gap is 1.27 eV with the supercell's settings. Unless it is said below, a deep level stays put while those edges move, so its depth changes by that edge's shift.", "No negative state was found to be stable in the gap (though the crossing (0/−1) lies only 0.37 eV inside the conduction band).", "At a charge of +2, with two unpaired electrons and 89% of the atoms' spin on one V, it has 4 S at 2.33 Å, where Cu had 4 S at 2.30 Å. At a charge of +1, with three unpaired electrons and 93% of the atoms' spin on one V, it has 4 S at 2.39 to 2.43 Å, where Cu had 4 S at 2.30 Å. At a charge of 0, with four unpaired electrons and 88% of the atoms' spin on one V, it has 4 S at 2.41 Å, where Cu had 4 S at 2.30 Å.", "These energies put the crystal 11 meV per atom above its competing phases of other formulas, which is within the functional's error, so it is taken as level with them, which narrows the chemical potentials' range or fixes them.", "At a charge of +2 the defect can capture an electron from the conduction-band bottom, which frees 1.46 eV. The atoms then move, by 3.4 amu^½ Å in mass-weighted distance, and give 0.35 eV to phonons, so the emission peaks at 1.12 eV. Of that relaxation, 0.08 eV is the correction for the cell's size, mostly for the ions' polarisation beyond it. The motion and its forces are only those within the cell. By the forces that set off that motion, the phonons' mean energy is 36 meV, and so the Huang–Rhys factor is 9.5. That makes the band 0.26 eV wide at half its height in the cold, and 0.34 eV at 300 K. The two states' parabolas cross 0.90 eV up, which is the classical barrier to capture without light. Any error in HSE06's gap passes into these energies. Stiff modes rule the phonons' mean energy, so the Huang–Rhys factor is a lower bound. This isn't the light of a transition within V's own d or f shells, which wasn't calculated. In our tests in GaN, this method's emission peaks were 0.15 to 0.9 eV too low.", "With the Fermi level at the valence-band top, the formation energy is 2.58 eV at a charge of +4, 11.05 eV at −3 and 14.65 eV at −4. By these runs those charges are never stable, and in a larger cell the defect may not keep them.", "The level (+2/+1) lies inside r²SCAN's own valence band, and would leave the gap if it moved with that edge to HSE06's. Only the nearest neighbours are listed, so longer bonds may be left out."]}, "run_times": {"this_property": ["Our DFT code, r²SCAN single point (8 atoms, 4×4×4 k-mesh): 8 s on 4 vCPUs (AMD EPYC).", "Our DFT code, HSE06 single point with band energies (8 atoms, 5×5×5 k-mesh, bands at 1 k-point): 57 s on 16 vCPUs (AMD EPYC).", "Our DFT code, r²SCAN single point with band energies (8 atoms, 128 k-points, bands at 4 k-points): 10 s on 4 vCPUs (AMD EPYC).", "Our DFT code, r²SCAN DFPT Γ-point phonons, permittivity and Born charges with their ground state (8 atoms, 128 k-points, further k-points of its own for the field's response): 43 s on 16 vCPUs (AMD EPYC).", "pydefect, finite-size charge corrections, 62 runs: 2 to 3 s each on 4 vCPUs (AMD EPYC), summing to 2.7 min.", "Its runs, timed or not, include those on the perfect crystal, and any on an element, but not those behind its hull of competing phases."]}}